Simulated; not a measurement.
{"title": "Selective deposition: binding and first reactions of CoCp₂ [bis(cyclopentadienyl)cobalt] on Cu₂O(100) with 5.6 bridging OH per nm² (a model of copper's native oxide)", "notation": "A star marks what is bound to the surface. Cp is cyclopentadienyl.", "series": [{"series": "Selective deposition: CoCp₂ [bis(cyclopentadienyl)cobalt] on each surface", "what_changes": "the surface"}, {"series": "Selective deposition: each precursor on Cu₂O(100) with 5.6 bridging OH per nm² (a model of copper's native oxide)", "what_changes": "the precursor"}], "method": {"slab": "The slab was cut from the bulk crystal, with 4 planes of Cu, and an H on each outer O of both sides, so that every Cu is Cu(I) with two bonds. The whole slab was relaxed, and its lower half then held. Three anneals of 1.5 ps from 550 K in r²SCAN+rVV10 found no lower form. For this record DFT relaxed all but the 56 held atoms of the slab's 120 (Cu₆₄H₁₆O₄₀), in a periodic cell of 11.96 by 11.96 Å at 90° (1.43 nm²) that is 30 Å high.", "dft": "Plane-wave PAW DFT in our DFT code, with a cutoff of 540 eV (around which the plane waves fade out), the Γ point alone, Gaussian smearing of 0.01 eV and a dipole correction. Each gas is one molecule in a box, at the same cutoff. Structures were converged on r²SCAN+rVV10's own forces, to 0.03 eV/Å unless a doubt says otherwise, by our optimiser, in which a learned potential only chooses the next point. Each energy is then a single point with a search for lower electronic states, magnetic ones included. The values in HSE06-D3(BJ), optB88-vdW and rev-vdW-DF2 are such single points on r²SCAN+rVV10's structures, and not those methods' own minima or saddles. ωB97M-V was run only where r²SCAN+rVV10 gives the slab a gap of over 1.2 eV in all the states concerned.", "search_for_poses": "Poses of the whole molecule were proposed by the learned potential PET-MAD-S 1.6.0 and another learned potential, from 240 starts and by brief heating. DFT relaxed 7 of the lowest. The bound state is the lowest that stayed whole, of those and of the reactions' own starts, and a lower one may exist.", "search_for_reactions": "The sorts of reaction were chosen by rule, from the molecule's groups and the face's sites. Each was searched with the potential PET-MAD (PET-MAD-S 1.6, learned from r²SCAN without spin), with D3(BJ) added, from many docked starts at a few sites of each kind and from the lowest poses, by climbing from half-made bonds and by driving them. A second search with a learned potential proposed further paths. DFT followed the likeliest paths of the likeliest sorts, going by their tops and by how firmly their products are held. A product is its own path's, and a lower one may lie at another site. A saddle has a negative curvature in DFT, and was followed down on both sides. No barrier was searched for between the gas, the bound state and a path's own start. A lower path, or another reaction altogether, may exist.", "warnings": "The optimiser's points go through the program's interface for dynamics, which can warn of a trajectory's energy whenever the search jumps to an unrelated structure. A real change of electronic state at a given structure shows against its single point, and is then listed as a doubt.", "states": "All of these are r²SCAN+rVV10's, unless a key names another method. An atom's number is its place in the cell, and a bonded neighbour is any atom within about 1.3 times the sum of the covalent radii, which at a saddle can be a mere contact. Energies count from the surface before the step, with any arriving gas far away. An imaginary wavenumber is from DFT's curvature along a direction that the optimiser's model gave, so its size is a lower limit. Atoms' moments are Hirshfeld's. A slab's gap and edges are those of the whole thin slab at its k-points, surface states and underside included, so they aren't the material's own. Where a molecule has no bound empty level, its LUMO is a state of its box. The dipole is the whole cell's, and is positive where its positive end is on top. Lists of vibrations hold the other atoms still, and so can give a smaller imaginary one. Positions are those of the molecule and the atoms that hold it, with the vacuum along +z."}, "known_errors": ["This method's transition states missed our check against measurements: r²SCAN+rVV10 put 18 of 19, mostly of small molecules on silicon and metals, lower against the gas than experiments do, and was off by 0.38 eV on average (76% of their mean size, or 3.7 decades in a rate at 250 °C), and rev-vdW-DF2 by 0.30 eV (59%). A second check judged r²SCAN+rVV10's mean errors by pass marks that we fixed beforehand. Its measurements are mostly of small molecules, and its desorptions mostly of weakly bound ones, near 200 K. The 55 free-energy barriers to desorption from metals were 22% off, mostly too high, which passes, but is no better than guessing one value for all (rev-vdW-DF2 was 30% off, mostly too low, and misses). Without Au and Ag r²SCAN+rVV10's error is 32%, which would miss. The 31 on bare oxides and graphite were 18% off, which passes (rev-vdW-DF2 was 29% off, and misses). The 20 prefactors of desorption were 1.5 decades off, mostly too high, which only just passes, but is no better than guessing one value for all. The 16 free-energy barriers to a first reaction on metals were 26% off, mostly too low, which misses (rev-vdW-DF2 was 26% off, mostly too low, and misses). The 14 free-energy barriers to a layer's decomposition on metals were 51% off, mostly too high, which misses, and is no better than guessing one value for all (rev-vdW-DF2 was 50% off, and misses). The worst was four times too high, in a perfect layer that left its fragments no free site, and 3 more layers gave no value. The 10 chances that a precursor reacts at a collision were 4.2 decades off, too high in 8, which misses, and is no better than guessing one value for all (rev-vdW-DF2 was 4.0 decades off, too high in 8, and misses). About half of those references are our estimates from the dose that saturates a face, whereas the calculation is for its best site. The 12 chances that H₂ or CH₄ reacts at a collision with a metal were 1.6 decades off, too high in 12, which passes (rev-vdW-DF2 was 1.0 decades off, too high in 10, and passes). The 43 full layers' densities were 27% off, which misses. On metals the outcome was right for 42 of 43 molecules that react on heating, and 18 of 27 that leave whole, which misses. Another 5 of its slowest cases hadn't ended. No rate was checked for a precursor of Mo, Ru or Hf, on a native oxide, or for any precursor on a layer.", "In r²SCAN+rVV10, 39 bound states moved by 0.02 eV on average (1% of the binding), and by 0.2 eV at most. The tops of 34 fastest reactions moved by 0.11 eV (11% of the barrier): four were lower by 0.1 to 0.5 eV, and three were higher, the worst by 0.8 and 1.2 eV. Once a slower reaction's top fell by 0.5 eV, which made it the fastest. Both searches share their potentials and their rules for sites, so they can miss the same path.", "Four cases with cobalt's spin, three of them on its oxide, were repeated in VASP as r²SCAN+rVV10 single points. Of their 14 energies, 12 agree within 0.03 eV (by 1% of their mean size, on average). The other two are 0.4 and 1.1 eV higher in VASP (32% and 24%), which kept another spin in the first, and probably another electronic state in the second. Two repeats on the metal didn't finish.", "Outside the rates, energies are electronic ones, extrapolated to no smearing, with no zero-point, thermal or entropy terms and no spin–orbit coupling. They hold for this slab and coverage, and the slab's size wasn't varied for this case.", "The face is one ideal slab, without steps, defects or impurities other than any that its description names, and it carries one such molecule in each cell.", "These are calculated steps on ideal slabs, and no forecast of whether or where a film grows, even where the methods agree. A rule that we built on such steps called 22 of 50 published cases of selective deposition rightly (44%), where always saying “no selectivity” gets 25."], "doubts": ["A real native oxide is disordered, can have Cu(II) at its top, and has the metal beneath it. This slab has none of those, and no Cu that lacks a bond."], "binding": {"value": {"quantity": "adsorption energy, which is negative where it binds. With its sign turned it's the barrier to desorption, if none lies in the way of adsorption", "eV": {"r²SCAN+rVV10": -0.79, "HSE06-D3(BJ)": -0.83, "optB88-vdW": -0.81, "rev-vdW-DF2": -0.61}, "agreement": "The slab's 4 methods with dispersion agree on the sign, and span 0.22 eV, or 28% of r²SCAN+rVV10's value."}, "relaxed_poses_above_the_lowest_in_r²SCAN+rVV10_eV": "0.00, 0.00, 0.00, 0.00, 0.00, 0.00, 0.60. These are the relaxations' own energies, before any search for a lower magnetic state.", "held_by": "no bond or hydrogen bond, going by distances", "shortest_distances_Å": {"its H to the face's Cu": 2.49}, "its_most_stretched_bond": "Co–C, by 3%", "states": {"the surface alone": {"bonded_neighbours_Å": {"Cu83": "O76 1.84, O99 1.85", "Cu96": "O75 1.84, O104 1.85"}, "bader_charges_e": {"Cu83": 0.59, "Cu96": 0.59}, "gap_eV": {"r²SCAN+rVV10": 1.15, "HSE06-D3(BJ)": 2.39}, "band_edges_from_the_vacuum_eV": {"r²SCAN+rVV10": {"highest_filled": -4.16, "lowest_empty": -3.0}, "HSE06-D3(BJ)": {"highest_filled": -4.9, "lowest_empty": -2.51}}, "dipole_e_Å": 0.01}, "the free molecule": {"bonded_neighbours_Å": {"Co121": "10 C at 2.06 to 2.12", "H128": "C123 1.08", "H138": "C133 1.08"}, "bader_charges_e": {"Co121": 0.78, "H128": 0.04, "H138": 0.04}, "moments_muB": {"molecule": 1.0, "Co121": 0.81}, "homo_lumo_gap_eV": {"r²SCAN+rVV10": 0.87, "HSE06-D3(BJ)": 2.43}}, "the bound molecule": {"bonded_neighbours_Å": {"Cu83": "O76 1.84, O99 1.86, Cu59 2.81", "Cu96": "O75 1.84, O104 1.85, Cu72 2.77", "Co121": "10 C at 2.05 to 2.14", "H128": "C123 1.08", "H138": "C133 1.08"}, "bader_charges_e": {"Cu83": 0.59, "Cu96": 0.59, "Co121": 0.78, "H128": 0.04, "H138": 0.05, "sum over the atoms from the gas": 0.0}, "moments_muB": {"cell": 1.0, "Co121": 0.81}, "gap_eV": {"r²SCAN+rVV10": 0.41, "HSE06-D3(BJ)": 1.7}, "dipole_e_Å": 0.22}}, "vibrations": {"method": "r²SCAN+rVV10, harmonic, with imaginary wavenumbers written as negative", "moving_atoms": "C10H10Co", "zero_point_energy_less_the_reactants_eV": 0.03, "wavenumbers_per_cm": [3235, 3234, 3219, 3217, 3215, 3212, 3205, 3202, 3176, 3156, 1456, 1453, 1426, 1425, 1374, 1359, 1356, 1330, 1271, 1268, 1130, 1129, 1063, 1062, 1056, 1047, 1024, 1020, 1004, 998, 906, 898, 895, 888, 857, 853, 841, 838, 829, 811, 794, 791, 786, 762, 606, 595, 594, 407, 396, 344, 326, 282, 237, 220, 158, 153, 82, 75, 48, 42, 37, 20, 19]}, "positions_Å": "Cu59 4.51 11.95 11.85; Cu72 -1.53 14.95 11.85; O75 0.03 11.95 12.93; O76 2.96 14.94 12.92; Cu83 3.08 13.34 13.83; Cu96 -0.10 13.57 13.79; O99 3.16 11.93 15.03; O104 -0.23 14.99 14.97; Co121 1.39 13.75 18.07; C122 1.79 15.80 17.58; C123 2.78 14.94 17.05; C124 3.42 14.25 18.14; C125 2.81 14.66 19.34; C126 1.74 15.55 18.99; H127 1.16 16.48 17.02; H128 3.05 14.84 16.00; H129 4.22 13.53 18.03; H130 3.04 14.31 20.33; H131 1.06 16.02 19.68; C132 -0.52 13.10 17.41; C133 0.52 12.35 16.80; C134 1.27 11.68 17.84; C135 0.69 12.02 19.08; C136 -0.35 12.96 18.83; H137 -1.22 13.75 16.91; H138 0.75 12.29 15.75; H139 2.12 11.05 17.67; H140 1.04 11.70 20.06; H141 -0.96 13.45 19.58"}, "reactions": [{"sort": "exchange of its C₅H₅ with the face's O–H", "equation": "O–H* + CoCp₂ → O–Co(C₅H₅)* + CpH", "reacting_bonds": {"where_the_path's_search_began": "at an OH bonded to two Cu, with that group's own hydrogen", "bonds_to_form": ["H118–C132", "Co121–O102"], "bonds_to_break": ["O102–H118"], "bonds_free_to_break_or_stay": ["Co121–C132", "Co121–C133", "Co121–C134", "Co121–C135", "Co121–C136"]}, "outcome": "Two saddles were found on the path.", "doubts": ["Some of these results are doubtful; see the notes after them."], "values": [{"quantity": "barrier, from the bound molecule to the highest saddle", "eV": {"r²SCAN+rVV10": 1.18, "HSE06-D3(BJ)": 1.39, "optB88-vdW": 1.26, "rev-vdW-DF2": 1.29}, "agreement": "The slab's 4 methods with dispersion span 0.21 eV, or 18% of r²SCAN+rVV10's value."}, {"quantity": "energy of the highest saddle, from the reactants apart", "eV": {"r²SCAN+rVV10": 0.39, "HSE06-D3(BJ)": 0.55, "optB88-vdW": 0.46, "rev-vdW-DF2": 0.68}, "agreement": "The slab's 4 methods with dispersion agree on the sign, and span 0.29 eV, or 74% of r²SCAN+rVV10's value."}, {"quantity": "reaction energy with all the products on the surface, from the reactants apart", "eV": {"r²SCAN+rVV10": -0.2, "HSE06-D3(BJ)": 0.16, "optB88-vdW": -0.17, "rev-vdW-DF2": 0.12}, "agreement": "The slab's 4 methods with dispersion disagree on the sign, and span 0.36 eV, or 180% of r²SCAN+rVV10's value."}, {"quantity": "reaction energy with the by-product in the gas, from the reactants apart", "eV": {"r²SCAN+rVV10": 0.34, "HSE06-D3(BJ)": 0.11, "optB88-vdW": 0.6, "rev-vdW-DF2": 0.84}, "agreement": "The slab's 4 methods with dispersion agree on the sign, and span 0.73 eV, or 215% of r²SCAN+rVV10's value."}, {"quantity": "desorption energy of the by-product, which includes the surface's relaxation afterwards, with no barrier searched for", "eV": {"r²SCAN+rVV10": 0.54, "HSE06-D3(BJ)": -0.05, "optB88-vdW": 0.77, "rev-vdW-DF2": 0.73}, "agreement": "The slab's 4 methods with dispersion disagree on the sign, and span 0.82 eV, or 152% of r²SCAN+rVV10's value."}], "notes": ["HSE06-D3(BJ)'s values are less sure, since the program warned of the surface after the step (dispersion reference change).", "In HSE06-D3(BJ) the atoms' moments differ much from r²SCAN+rVV10's in saddle 1."], "states": [{"state": "the path's start", "is": "a minimum", "energy_eV": -0.79, "lengths_Å": {"H118–C132": 2.7, "Co121–O102": 3.72, "O102–H118": 0.97, "Co121–C132": 2.12, "Co121–C133": 2.06, "Co121–C134": 2.13, "Co121–C135": 2.08, "Co121–C136": 2.08}, "bonded_neighbours_Å": {"O102": "H118 0.97, Cu94 1.83, Cu86 1.85", "H118": "O102 0.97", "Co121": "10 C at 2.05 to 2.14", "C132": "H137 1.08, C136 1.41, C133 1.43, Co121 2.12", "C133": "H138 1.08, C134 1.43, C132 1.43, Co121 2.06", "C134": "H139 1.08, C135 1.41, C133 1.43, Co121 2.13", "C135": "H140 1.08, C134 1.41, C136 1.44, Co121 2.08", "C136": "H141 1.08, C132 1.41, C135 1.44, Co121 2.08"}, "bader_charges_e": {"O102": -1.18, "H118": 0.58, "Co121": 0.78, "C132": -0.13, "C133": -0.13, "C134": -0.1, "C135": -0.12, "C136": -0.14, "sum over the atoms from the gas": -0.01}, "moments_muB": {"cell": 1.0, "Co121": 0.81}, "gap_eV": {"r²SCAN+rVV10": 0.41, "HSE06-D3(BJ)": 1.7}, "dipole_e_Å": 0.22}, {"state": "saddle 1", "is": "a saddle", "energy_eV": 0.35, "lengths_Å": {"H118–C132": 2.45, "Co121–O102": 2.49, "O102–H118": 0.98, "Co121–C132": 2.72, "Co121–C133": 2.14, "Co121–C134": 2.03, "Co121–C135": 2.46, "Co121–C136": 2.87}, "angles_deg": {"O102–H118–C132": 131, "Co121–C132–H118": 60, "H118–O102–Co121": 86, "C132–Co121–O102": 75, "C133–Co121–O102": 106, "C134–Co121–O102": 118, "C135–Co121–O102": 86, "C136–Co121–O102": 66}, "imaginary_wavenumber_per_cm": 96, "bonded_neighbours_Å": {"O102": "H118 0.98, Cu86 1.86, Cu94 1.86", "H118": "O102 0.98", "Co121": "C125 2.01, C134 2.03, C126 2.10, C124 2.11, C123 2.13, C133 2.14, C122 2.14", "C132": "H137 1.08, C136 1.40, C133 1.42", "C133": "H138 1.08, C132 1.42, C134 1.44, Co121 2.14", "C134": "H139 1.08, C135 1.41, C133 1.44, Co121 2.03", "C135": "H140 1.08, C134 1.41, C136 1.43", "C136": "H141 1.09, C132 1.40, C135 1.43"}, "bader_charges_e": {"O102": -1.18, "H118": 0.57, "Co121": 0.84, "C132": -0.09, "C133": -0.14, "C134": -0.14, "C135": -0.12, "C136": -0.12}, "moments_muB": {"cell": 1.0, "Co121": 0.9}, "gap_eV": {"r²SCAN+rVV10": 0.72, "HSE06-D3(BJ)": 1.99}, "dipole_e_Å": -0.03}, {"state": "intermediate 1", "is": "a minimum", "energy_eV": 0.04, "lengths_Å": {"H118–C132": 2.22, "Co121–O102": 1.97, "O102–H118": 0.99, "Co121–C132": 3.4, "Co121–C133": 2.66, "Co121–C134": 2.05, "Co121–C135": 2.69, "Co121–C136": 3.41}}, {"state": "saddle 2", "is": "a saddle", "energy_eV": 0.39, "lengths_Å": {"H118–C132": 1.39, "Co121–O102": 1.92, "O102–H118": 1.26, "Co121–C132": 2.98, "Co121–C133": 2.19, "Co121–C134": 2.14, "Co121–C135": 2.98, "Co121–C136": 3.41}, "angles_deg": {"O102–H118–C132": 154, "Co121–C132–H118": 52, "H118–O102–Co121": 95, "C132–Co121–O102": 59, "C133–Co121–O102": 84, "C134–Co121–O102": 106, "C135–Co121–O102": 87, "C136–Co121–O102": 66}, "imaginary_wavenumber_per_cm": 1246, "bonded_neighbours_Å": {"O102": "H118 1.26, Cu86 1.85, Cu94 1.86, Co121 1.92", "H118": "O102 1.26, C132 1.39", "Co121": "O102 1.92, C123 2.06, C125 2.07, C126 2.08, C124 2.10, C122 2.11, C134 2.14, C133 2.19", "C132": "H137 1.09, H118 1.39, C136 1.45, C133 1.46", "C133": "H138 1.08, C134 1.41, C132 1.46, Co121 2.19", "C134": "H139 1.08, C133 1.41, C135 1.44, Co121 2.14", "C135": "H140 1.08, C136 1.37, C134 1.44", "C136": "H141 1.08, C135 1.37, C132 1.45"}, "bader_charges_e": {"O102": -1.13, "H118": 0.41, "Co121": 0.89, "C132": -0.2, "C133": -0.14, "C134": -0.12, "C135": -0.07, "C136": -0.07}, "moments_muB": {"cell": 1.0, "Co121": 0.92}, "gap_eV": {"r²SCAN+rVV10": 1.14, "HSE06-D3(BJ)": 2.38}, "dipole_e_Å": 0.1}, {"state": "the path's end", "is": "a minimum", "energy_eV": -0.2, "lengths_Å": {"H118–C132": 1.1, "Co121–O102": 1.86, "O102–H118": 2.46, "Co121–C132": 3.08, "Co121–C133": 2.07, "Co121–C134": 2.09, "Co121–C135": 3.0, "Co121–C136": 3.46}, "bonded_neighbours_Å": {"O102": "Cu86 1.82, Cu94 1.84, Co121 1.86", "H118": "C132 1.10", "Co121": "O102 1.86, C133 2.07, C123 2.07, C134 2.09, C125 2.11, C124 2.11, C122 2.14, C126 2.14", "C132": "H137 1.10, H118 1.10, C136 1.50, C133 1.51", "C133": "H138 1.08, C134 1.41, C132 1.51, Co121 2.07", "C134": "H139 1.08, C133 1.41, C135 1.46, Co121 2.09", "C135": "H140 1.08, C136 1.34, C134 1.46", "C136": "H141 1.08, C135 1.34, C132 1.50"}, "bader_charges_e": {"O102": -1.09, "H118": 0.04, "Co121": 0.93, "C132": 0.02, "C133": -0.12, "C134": -0.11, "C135": -0.05, "C136": -0.05}, "moments_muB": {"cell": 1.0, "Co121": 0.91}, "gap_eV": {"r²SCAN+rVV10": 1.12, "HSE06-D3(BJ)": 2.35}, "dipole_e_Å": 0.37}, {"state": "the surface after the step", "is": "a minimum", "lengths_Å": {"Co121–O102": 1.84}, "bonded_neighbours_Å": {"O102": "Cu86 1.80, Cu94 1.81, Co121 1.84", "Co121": "O102 1.84, C123 2.14, C122 2.14, C126 2.23, C124 2.23, C125 2.29, Cu91 2.69"}, "bader_charges_e": {"O102": -1.11, "Co121": 0.91}, "moments_muB": {"cell": 3.0, "Co121": 2.28, "Cu91": 0.11, "O102": 0.11}, "gap_eV": {"r²SCAN+rVV10": 1.01, "HSE06-D3(BJ)": 2.38}, "band_edges_from_the_vacuum_eV": {"r²SCAN+rVV10": {"highest_filled": -4.32, "lowest_empty": -3.31}, "HSE06-D3(BJ)": {"highest_filled": -5.05, "lowest_empty": -2.67}}, "dipole_e_Å": -0.13, "other_bonds_since_the_reactants": "Cu91–Co121 formed"}, {"state": "the leaving gas", "is": "a molecule of C₅H₆", "lengths_Å": {"H118–C132": 1.1}, "bonded_neighbours_Å": {"H118": "C132 1.10", "C132": "H118 1.10, H137 1.10, C133 1.50, C136 1.50", "C133": "H138 1.08, C134 1.35, C132 1.50", "C134": "H139 1.08, C133 1.35, C135 1.46", "C135": "H140 1.08, C136 1.35, C134 1.46", "C136": "H141 1.08, C135 1.35, C132 1.50"}, "bader_charges_e": {"H118": 0.03, "C132": 0.02, "C133": -0.05, "C134": -0.04, "C135": -0.04, "C136": -0.05}, "homo_lumo_gap_eV": {"r²SCAN+rVV10": 4.15, "HSE06-D3(BJ)": 5.0}}], "vibrations_at_its_top": {"method": "r²SCAN+rVV10, harmonic, with imaginary wavenumbers written as negative", "moving_atoms": "C10H11CoO", "zero_point_energy_less_the_reactants_eV": -0.06, "wavenumbers_per_cm": [3237, 3232, 3220, 3211, 3203, 3198, 3185, 3178, 3160, 3139, 1515, 1462, 1437, 1425, 1404, 1391, 1370, 1357, 1335, 1290, 1270, 1210, 1137, 1127, 1082, 1073, 1066, 1056, 1029, 1024, 1002, 997, 927, 917, 910, 903, 858, 855, 844, 840, 833, 824, 806, 800, 747, 741, 681, 609, 597, 590, 570, 494, 457, 365, 343, 329, 321, 248, 189, 164, 140, 125, 103, 77, 74, 57, 48, 36, -1248]}, "positions_Å": {"saddle 2": "Cu86 -0.45 10.31 14.12; Cu94 -0.40 7.65 14.09; O102 -0.87 8.97 15.32; H118 -2.04 8.79 15.76; Co121 -0.03 9.00 17.05; C122 1.77 10.08 17.18; C123 1.92 8.90 16.40; C124 1.66 7.75 17.21; C125 1.26 8.24 18.47; C126 1.34 9.68 18.46; H127 1.91 11.09 16.82; H128 2.18 8.88 15.35; H129 1.72 6.73 16.88; H130 0.93 7.64 19.31; H131 1.10 10.33 19.29; C132 -2.96 8.55 16.77; C133 -1.94 8.17 17.73; C134 -1.60 9.32 18.48; C135 -2.46 10.39 18.05; C136 -3.31 9.92 17.09; H137 -3.66 7.82 16.38; H138 -1.68 7.15 17.99; H139 -1.06 9.32 19.41; H140 -2.43 11.40 18.44; H141 -4.06 10.50 16.58", "the surface after the step": "Cu86 -0.03 10.42 13.86; Cu91 2.93 10.48 13.99; Cu94 -0.02 7.54 13.84; O102 -0.17 8.97 14.93; Co121 1.46 9.08 15.77; C122 2.68 9.84 17.35; C123 3.05 8.49 17.07; C124 1.94 7.66 17.42; C125 0.91 8.49 17.91; C126 1.35 9.84 17.86; H127 3.30 10.71 17.23; H128 4.00 8.18 16.69; H129 1.90 6.59 17.28; H130 -0.08 8.17 18.19; H131 0.78 10.71 18.14"}, "notes_on_the_results": {"doubts": ["The total spin changes between the path's end and the products apart. The crossing between the spin states wasn't calculated, and may lie higher or slow the step.", "The program warned of the electronic state or energy of the surface after the step (changed spin)."]}}, {"sort": "scission of one of its C–H bonds", "equation": "CoCp₂ → C₁₀H₉Co* + H*, by C–H scission", "reacting_bonds": {"where_the_path's_search_began": "at a C bonded to two C, one Co and one H, with the molecule's H brought to an OH bonded to two Cu, and its C to a Cu atom bonded to two O, across the bond between those", "bonds_to_form": ["H128–O102", "C123–Cu86"], "bonds_to_break": ["C123–H128"], "bonds_free_to_break_or_stay": ["O102–Cu86"]}, "outcome": "One saddle was found on the path. The product has a lower form, which a learned potential found and DFT relaxed, and the way to it wasn't calculated. The reaction energy is that form's.", "doubts": ["Some of these results are doubtful; see the notes after them."], "values": [{"quantity": "barrier, from the bound molecule to the highest saddle", "eV": {"r²SCAN+rVV10": 1.31, "HSE06-D3(BJ)": 1.49, "optB88-vdW": 1.32, "rev-vdW-DF2": 1.25}, "agreement": "The slab's 4 methods with dispersion span 0.24 eV, or 18% of r²SCAN+rVV10's value."}, {"quantity": "energy of the highest saddle, from the reactants apart", "eV": {"r²SCAN+rVV10": 0.52, "HSE06-D3(BJ)": 0.66, "optB88-vdW": 0.51, "rev-vdW-DF2": 0.64}, "agreement": "The slab's 4 methods with dispersion agree on the sign, and span 0.15 eV, or 29% of r²SCAN+rVV10's value."}, {"quantity": "reaction energy with all the products on the surface, from the reactants apart", "eV": {"r²SCAN+rVV10": -0.89, "HSE06-D3(BJ)": -0.85, "optB88-vdW": -0.76, "rev-vdW-DF2": -0.63}, "agreement": "The slab's 4 methods with dispersion agree on the sign, and span 0.26 eV, or 29% of r²SCAN+rVV10's value."}], "notes": ["Where two minima follow each other on the path, the saddle between them wasn't located. They can differ in conformation or in bonding."], "states": [{"state": "the saddle", "is": "a saddle", "energy_eV": 0.52, "lengths_Å": {"H128–O102": 1.44, "C123–Cu86": 1.93, "C123–H128": 1.26, "O102–Cu86": 2.84}, "angles_deg": {"C123–H128–O102": 164, "Cu86–O102–H128": 36, "H128–C123–Cu86": 68, "O102–Cu86–C123": 65}, "imaginary_wavenumber_per_cm": 238, "bonded_neighbours_Å": {"Cu86": "O75 1.86, C123 1.93, Cu96 2.58, Cu95 2.82", "O102": "H118 0.97, Cu94 1.82", "C123": "H128 1.26, C124 1.45, C122 1.45, Cu86 1.93, Co121 2.24", "H128": "C123 1.26"}, "bader_charges_e": {"Cu86": 0.54, "O102": -1.17, "C123": -0.37, "H128": 0.36, "sum over the atoms from the gas": 0.12}, "moments_muB": {"cell": 1.0, "Co121": 0.79}, "gap_eV": {"r²SCAN+rVV10": 0.97, "HSE06-D3(BJ)": 2.19}, "dipole_e_Å": 0.47, "other_bonds_since_the_reactants": "Cu86–Cu96 formed"}, {"state": "the settled product", "bonded_neighbours_Å": {"Cu86": "O75 1.87, C123 1.91, Cu94 2.41", "O102": "H128 0.97, H118 0.98", "C123": "C124 1.45, C122 1.45, Cu86 1.91, Cu94 1.98, Co121 2.22", "H128": "O102 0.97"}, "bader_charges_e": {"Cu86": 0.48, "O102": -1.22, "C123": -0.37, "H128": 0.58}, "moments_muB": {"cell": 1.0, "Co121": 0.8}, "gap_eV": {"r²SCAN+rVV10": 0.72, "HSE06-D3(BJ)": 1.93}, "dipole_e_Å": 0.3}], "notes_on_the_results": {"doubts": ["Intermediate 1 lies 1.23 eV above the path's start. No path up to it was converged, so a higher saddle may lie there."]}}, {"sort": "scission of its Co–C₅H₅ bond", "equation": "CoCp₂ → Co(C₅H₅)* + C₅H₅*", "reacting_bonds": {"where_the_path's_search_began": "with the molecule's Co brought to an OH bonded to two Cu, and its C to a Cu atom bonded to two O", "bonds_to_form": ["Co121–O102", "C123–Cu81"], "bonds_to_break": ["Co121–C122", "Co121–C123", "Co121–C124", "Co121–C125", "Co121–C126"]}, "outcome": "Two saddles were found on the path. Another proposed path has a saddle 0.20 eV lower in r²SCAN+rVV10, but was passed over, as its product was poorer or its other stages higher or not found.", "doubts": ["Some of these results are doubtful; see the notes after them."], "values": [{"quantity": "barrier, from the bound molecule to the highest saddle", "eV": {"r²SCAN+rVV10": 1.88, "HSE06-D3(BJ)": 1.52, "optB88-vdW": 2.23, "rev-vdW-DF2": 2.36}, "agreement": "The slab's 4 methods with dispersion span 0.84 eV, or 45% of r²SCAN+rVV10's value."}, {"quantity": "energy of the highest saddle, from the reactants apart", "eV": {"r²SCAN+rVV10": 1.08, "HSE06-D3(BJ)": 0.69, "optB88-vdW": 1.42, "rev-vdW-DF2": 1.75}, "agreement": "The slab's 4 methods with dispersion agree on the sign, and span 1.06 eV, or 98% of r²SCAN+rVV10's value."}, {"quantity": "reaction energy with all the products on the surface, from the reactants apart", "eV": {"r²SCAN+rVV10": 0.43, "HSE06-D3(BJ)": 0.23, "optB88-vdW": 0.79, "rev-vdW-DF2": 1.12}, "agreement": "The slab's 4 methods with dispersion agree on the sign, and span 0.89 eV, or 207% of r²SCAN+rVV10's value."}], "notes": ["Where two minima follow each other on the path, the saddle between them wasn't located. They can differ in conformation or in bonding.", "HSE06-D3(BJ)'s values are less sure, since the program warned of the path's end (dispersion reference change).", "In HSE06-D3(BJ) the atoms' moments differ much from r²SCAN+rVV10's in saddle 1."], "states": [{"state": "saddle 2", "is": "a saddle", "energy_eV": 1.08, "lengths_Å": {"Co121–O102": 1.95, "C123–Cu81": 2.06, "Co121–C122": 4.85, "Co121–C123": 4.75, "Co121–C124": 3.53, "Co121–C125": 2.77, "Co121–C126": 3.81}, "angles_deg": {"C122–Co121–O102": 69, "C123–Co121–O102": 59, "C124–Co121–O102": 60, "C125–Co121–O102": 77, "C126–Co121–O102": 80, "Co121–C123–Cu81": 75}, "imaginary_wavenumber_per_cm": 39, "bonded_neighbours_Å": {"Cu81": "O74 1.94, O97 2.05, C123 2.06, C124 2.33", "O102": "H118 0.99, Cu86 1.89, Cu94 1.90, Co121 1.95", "Co121": "O102 1.95, C136 2.11, C132 2.14, C135 2.19, C133 2.26, C134 2.28", "C122": "H127 1.08, C126 1.39, C123 1.43", "C123": "H128 1.09, C122 1.43, C124 1.44, Cu81 2.06", "C124": "H129 1.08, C125 1.41, C123 1.44, Cu81 2.33", "C125": "H130 1.09, C124 1.41, C126 1.41", "C126": "H131 1.08, C122 1.39, C125 1.41"}, "bader_charges_e": {"Cu81": 0.64, "O102": -1.22, "Co121": 0.96, "C122": -0.09, "C123": -0.19, "C124": -0.14, "C125": -0.14, "C126": -0.07, "sum over the atoms from the gas": 0.0}, "moments_muB": {"cell": 3.0, "Co121": 2.35}, "gap_eV": {"r²SCAN+rVV10": 0.1, "HSE06-D3(BJ)": 1.61}, "dipole_e_Å": 0.03}, {"state": "the path's end", "is": "a minimum", "energy_eV": 0.43, "lengths_Å": {"Co121–O102": 1.94, "C123–Cu81": 2.05, "Co121–C122": 6.13, "Co121–C123": 5.58, "Co121–C124": 4.19, "Co121–C125": 4.19, "Co121–C126": 5.53}, "bonded_neighbours_Å": {"Cu81": "O74 1.95, O97 2.10, C123 2.05, C124 2.31", "O102": "H118 0.99, Cu94 1.87, Cu86 1.88, Co121 1.94", "Co121": "O102 1.94, C133 2.12, C132 2.13, C134 2.22, C136 2.24, C135 2.30, Cu95 2.63, Cu85 2.68", "C122": "H127 1.08, C126 1.40, C123 1.43", "C123": "H128 1.09, C122 1.43, C124 1.45, Cu81 2.05", "C124": "H129 1.08, C125 1.41, C123 1.45, Cu81 2.31", "C125": "H130 1.08, C126 1.41, C124 1.41", "C126": "H131 1.08, C122 1.40, C125 1.41"}, "bader_charges_e": {"Cu81": 0.62, "O102": -1.23, "Co121": 0.88, "C122": -0.1, "C123": -0.18, "C124": -0.18, "C125": -0.08, "C126": -0.09, "sum over the atoms from the gas": -0.06}, "moments_muB": {"cell": 3.0, "Co121": 2.27, "Cu95": 0.11}, "gap_eV": {"r²SCAN+rVV10": 0.21, "HSE06-D3(BJ)": 1.74}, "dipole_e_Å": -0.18, "other_bonds_since_the_reactants": "Cu81–C124, Cu85–Co121 and Cu95–Co121 formed"}], "notes_on_the_results": {"doubts": ["Intermediate 2 lies 0.63 eV above intermediate 1. No path up to it was converged, so a higher saddle may lie there.", "The total spin changes between intermediate 1 and intermediate 2. The crossing between the spin states wasn't calculated, and may lie higher or slow the step.", "The program warned of the electronic state or energy of intermediate 2 (changed spin).", "The program warned of the electronic state or energy of saddle 2 (changed spin)."]}}], "rates": {"about": "Rates are by transition-state theory, from each named method's energies on r²SCAN+rVV10's structures, with a value for each temperature. The spread is the range of the methods' logarithms. rev-vdW-DF2 and optB88-vdW are close kin, so their agreement shows little. Gases are ideal, with their translation, rigid rotation, symmetry number and spin. Calculated vibrations are r²SCAN+rVV10's harmonic ones, of the whole molecule and of the surface's light atoms that it engages. A small imaginary one counts as real, and any under 50 cm⁻¹ is raised to that. Estimated vibrations come from a rule of ours, which turns a gas's rigid motions into soft vibrations and is fitted to calculated ones, so their prefactors are only typical ones. On 919 calculated states, most of them outside that fit, it misses the free energy's thermal part by 12% on average (about 13-fold in a rate at 280 °C), and by far more with bulky ligands, so it's shifted to match a like calculated state where there is one. Every site is taken to cover 0.2 nm², to match the calculated one, to ignore its neighbours and to trap each molecule that strikes it while it's empty. Desorption follows from that by detailed balance. “At once” marks a constant over kT/h, about 10¹³ s⁻¹, where this theory fails and no spread is given. A reaction's rate is how fast an unreacted site is converted for good, if that were its only reaction. A product can fall back until its by-product leaves, or until a further step uses it up, which is assumed to take a second. Only the time that a site spends unreacted is counted, so a rate can exceed that step's. The rate includes the wait for a molecule, so it can't exceed the collisions, and methods that all reach that limit may still differ on the barrier. Tunnelling, other conformers and a weakly bound molecule's free gliding are left out, so the spread isn't the whole error. These are single steps on an ideal face, and not rates of growth.", "celsius": [150, 250, 350, 450], "gas_pressure_Pa": 10, "log10_collisions_with_a_site_per_second": [4.3, 4.2, 4.2, 4.2], "the_whole_molecule": {"vibrations": "calculated", "entropy_of_adsorption_J_per_mol_K_at_250_C_and_1_bar": -170, "desorption": {"log10_prefactor_per_second_at_250_C": 16.9, "arrhenius_activation_energy_eV_at_250_C": {"r²SCAN+rVV10": 0.69, "rev-vdW-DF2": 0.5, "optB88-vdW": 0.7, "HSE06-D3(BJ)": 0.73}, "log10_rate_constant_per_second": {"r²SCAN+rVV10": [8.7, 10.3, 11.3, 12.1], "rev-vdW-DF2": [10.9, 12.0, 12.8, "at once"], "optB88-vdW": [8.5, 10.1, 11.2, 11.9], "HSE06-D3(BJ)": [8.2, 9.9, 11.0, 11.8], "spread": [2.7, 2.1, 1.8, null]}}, "log10_share_of_sites_taken_if_it_did_not_react": {"r²SCAN+rVV10": [-4.4, -6.1, -7.1, -7.9], "rev-vdW-DF2": [-6.6, -7.8, -8.6, -9.2], "optB88-vdW": [-4.2, -5.9, -7.0, -7.8], "HSE06-D3(BJ)": [-3.9, -5.6, -6.8, -7.6], "spread": [2.7, 2.2, 1.8, 1.6]}}, "reactions": [{"equation": "O–H* + CoCp₂ → O–Co(C₅H₅)* + CpH", "vibrations": "calculated", "over_its_transition_state_from_the_bound_molecule": {"log10_prefactor_per_second_at_250_C": 11.6, "arrhenius_activation_energy_eV_at_250_C": {"r²SCAN+rVV10": 1.07, "rev-vdW-DF2": 1.18, "optB88-vdW": 1.15, "HSE06-D3(BJ)": 1.28}, "log10_rate_constant_per_second": {"r²SCAN+rVV10": [-1.2, 1.3, 3.0, 4.1], "rev-vdW-DF2": [-2.5, 0.2, 2.1, 3.4], "optB88-vdW": [-2.1, 0.5, 2.3, 3.6], "HSE06-D3(BJ)": [-3.6, -0.7, 1.3, 2.7], "spread": [2.4, 2.0, 1.7, 1.4]}}, "log10_reverse_rate_constant_per_second": {"r²SCAN+rVV10": [7.3, 8.4, 9.1, 9.7], "rev-vdW-DF2": [8.6, 9.3, 9.9], "optB88-vdW": [6.9, 8.1, 8.9, 9.5], "HSE06-D3(BJ)": [9.7, 10.4, 10.8, 11.1]}, "desorption_of_its_by_product": {"log10_rate_constant_per_second": {"r²SCAN+rVV10": ["at once", "at once", "at once", "at once"], "rev-vdW-DF2": [11.3, 12.7, "at once", "at once"], "optB88-vdW": [10.8, 12.3, "at once", "at once"], "HSE06-D3(BJ)": ["at once", "at once", "at once", "at once"]}}, "log10_chance_that_a_colliding_molecule_reacts_before_it_leaves": {"r²SCAN+rVV10": [-9.8, -9.0, -8.4, -7.9], "rev-vdW-DF2": [-13.3, -11.8, -10.7, -9.9], "optB88-vdW": [-10.6, -9.6, -8.9, -8.3], "HSE06-D3(BJ)": [-11.8, -10.5, -9.7, -9.0], "spread": [3.5, 2.8, 2.3, 2.0]}, "log10_rate_per_site_per_second_if_it_were_the_only_reaction": {"r²SCAN+rVV10": [-5.6, -4.8, -4.2, -3.7], "rev-vdW-DF2": [-9.1], "optB88-vdW": [-6.3, -5.4, -4.7, -4.2], "HSE06-D3(BJ)": [-7.5, -6.3, -5.5, -4.9]}}, {"equation": "CoCp₂ → C₁₀H₉Co* + H*, by C–H scission", "note": "By r²SCAN+rVV10 at 350 °C its product mostly falls back, so its rate rests on the assumed further step, and would be higher if that is quicker.", "vibrations": "calculated and estimated", "over_its_transition_state_from_the_bound_molecule": {"log10_prefactor_per_second_at_250_C": 12.0, "log10_rate_constant_per_second": {"r²SCAN+rVV10": [-2.3, 0.4, 2.3, 3.6], "rev-vdW-DF2": [-1.6, 1.0, 2.8, 4.1], "optB88-vdW": [-2.4, 0.4, 2.2, 3.6], "HSE06-D3(BJ)": [-4.4, -1.3, 0.9, 2.4], "spread": [2.8, 2.3, 1.9, 1.7]}}, "log10_rate_per_site_per_second_if_it_were_the_only_reaction": {"rev-vdW-DF2": [-8.2, -7.8, -8.7, -9.4], "optB88-vdW": [-6.5, -8.5], "HSE06-D3(BJ)": [-8.3, -6.9, -7.0, -7.9]}}, {"equation": "CoCp₂ → Co(C₅H₅)* + C₅H₅*", "note": "By r²SCAN+rVV10 at 150 °C its product mostly falls back, so its rate rests on the assumed further step, and would be higher if that is quicker.", "vibrations": "calculated and estimated", "over_its_transition_state_from_the_bound_molecule": {"log10_prefactor_per_second_at_250_C": 11.9, "log10_rate_constant_per_second": {"r²SCAN+rVV10": [-9.7, -5.6, -2.8, -0.8], "rev-vdW-DF2": [-15.5, -10.2, -4.1], "optB88-vdW": [-14.0, -9.0, -5.7, -3.2], "HSE06-D3(BJ)": [-5.5, -2.2, 0.1, 1.7]}}, "log10_rate_per_site_per_second_if_it_were_the_only_reaction": {"r²SCAN+rVV10": [-18.9, -18.0, -17.4, -16.9], "rev-vdW-DF2": [-27.1, -24.6, -22.9, -21.7], "optB88-vdW": [-23.2, -21.4, -20.2, -19.4], "HSE06-D3(BJ)": [-16.6, -16.1, -15.8, -15.5], "spread": [10.5, 8.5, 7.1, 6.2]}}]}, "run_times": ["placing of the adsorbate's starts, by geometry alone: 6 s on 4 vCPUs (Intel Xeon).", "relaxations with a learned potential, and not DFT, 2 runs (141 atoms): 1 to 42 s each on one shared H100.", "anneals by molecular dynamics, and relaxations with a learned potential, and not DFT, 4 runs (130 to 141 atoms): 42 to 91 s each on one shared H100.", "search for poses with the learned potential PET-MAD-S 1.6.0 and D3 (141 atoms): 1,690 s on 16 vCPUs (AMD EPYC).", "r²SCAN+rVV10 relaxation in our DFT code, with the learned potential PET-MAD choosing the steps, 15 runs (120 to 141 atoms): 49 to 1,798 s each on 16 vCPUs (AMD EPYC, Intel Xeon).", "r²SCAN+rVV10 single point in our DFT code, with a search for lower electronic states, 24 runs (120 to 141 atoms): 110 to 1,149 s each on 16 vCPUs (AMD EPYC, Intel Xeon).", "r²SCAN+rVV10 relaxation of a molecule in our DFT code, with the learned potential PET-MAD choosing the steps (21 atoms): 65 s on 16 vCPUs (AMD EPYC).", "r²SCAN+rVV10 single point of a molecule in our DFT code, with a search for lower electronic states (21 atoms): 63 s on 16 vCPUs (AMD EPYC).", "search for the step's paths with the learned potential PET-MAD and D3(BJ), 3 runs (141 atoms): 3,217 to 11,328 s each on 32 vCPUs (AMD EPYC, Intel Xeon).", "first guesses at the step's saddles with the learned potential PET-MAD and D3(BJ), 3 runs (141 atoms): 428 to 520 s each on 16 vCPUs (AMD EPYC, Intel Xeon).", "searches for saddles and their ends with a learned potential, and not DFT, 9 runs (141 atoms): 21 to 556 s each on one shared H100.", "turning groups about their bonds, with no energies, 3 runs: 2 to 3 s each on 4 vCPUs (AMD EPYC).", "checks of the proposed structures with the learned potential PET-MAD and D3(BJ), 3 runs (141 atoms): 400 to 2,266 s each on 8 vCPUs (AMD EPYC).", "r²SCAN+rVV10 search for saddles and their ends in our DFT code, with the learned potential PET-MAD choosing the steps, 3 runs (141 atoms): 4,391 to 18,890 s each on 32 vCPUs (Intel Xeon).", "r²SCAN+rVV10 search for saddles and their ends in our DFT code, with the learned potential PET-MAD choosing the steps, 2 runs (141 atoms): 4,859 to 23,651 s each on 16 vCPUs (AMD EPYC, Intel Xeon).", "r²SCAN+rVV10 relaxation of a molecule in our DFT code, with the learned potential PET-MAD choosing the steps (11 atoms): 16 s on 8 vCPUs (AMD EPYC).", "r²SCAN+rVV10 single point of a molecule in our DFT code, with a search for lower electronic states (11 atoms): 34 s on 8 vCPUs (AMD EPYC).", "rev-vdW-DF2 single point of a molecule in our DFT code, with a search for lower electronic states (21 atoms): 27 s on 16 vCPUs (AMD EPYC).", "optB88-vdW single point of a molecule in our DFT code, with a search for lower electronic states (21 atoms): 67 s on 16 vCPUs (Intel Xeon).", "HSE06-D3(BJ) single point of a molecule in our DFT code, with a search for lower electronic states (21 atoms): 677 s on 16 vCPUs (Intel Xeon).", "rev-vdW-DF2 single point of a molecule in our DFT code, with a search for lower electronic states (11 atoms): 40 s on 8 vCPUs (Intel Xeon).", "optB88-vdW single point of a molecule in our DFT code, with a search for lower electronic states (11 atoms): 44 s on 8 vCPUs (Intel Xeon).", "HSE06-D3(BJ) single point of a molecule in our DFT code, with a search for lower electronic states (11 atoms): 53 s on 8 vCPUs (Intel Xeon).", "rev-vdW-DF2 single point in our DFT code, with a search for lower electronic states, 3 runs (120 to 141 atoms): 61 to 159 s each on 16 vCPUs (AMD EPYC).", "optB88-vdW single point in our DFT code, with a search for lower electronic states, 3 runs (120 to 141 atoms): 51 to 390 s each on 16 vCPUs (AMD EPYC, Intel Xeon).", "HSE06-D3(BJ) single point in our DFT code, with a search for lower electronic states (120 atoms): 22 s on one H200.", "rev-vdW-DF2 single points on 5 structures in our DFT code, with a search for lower electronic states (141 atoms): 1,429 s on 16 vCPUs (Intel Xeon).", "optB88-vdW single points on 5 structures in our DFT code, with a search for lower electronic states (141 atoms): 1,499 s on 16 vCPUs (Intel Xeon).", "HSE06-D3(BJ) single points on 5 structures in our DFT code, with a search for lower electronic states (141 atoms): 8,236 s on 16 vCPUs (AMD EPYC).", "HSE06-D3(BJ) single point in our DFT code, with a search for lower electronic states, 2 runs (141 atoms): 561 to 637 s each on 16 vCPUs (AMD EPYC).", "rev-vdW-DF2 single points on 3 structures in our DFT code, with a search for lower electronic states (141 atoms): 432 s on 16 vCPUs (AMD EPYC).", "optB88-vdW single points on 3 structures in our DFT code, with a search for lower electronic states (141 atoms): 1,142 s on 16 vCPUs (Intel Xeon).", "HSE06-D3(BJ) single points on 3 structures in our DFT code, with a search for lower electronic states (141 atoms): 2,891 s on 16 vCPUs (AMD EPYC).", "rev-vdW-DF2 single points on 4 structures in our DFT code, with a search for lower electronic states (141 atoms): 660 s on 16 vCPUs (AMD EPYC).", "optB88-vdW single points on 4 structures in our DFT code, with a search for lower electronic states (141 atoms): 2,310 s on 16 vCPUs (Intel Xeon).", "HSE06-D3(BJ) single points on 4 structures in our DFT code, with a search for lower electronic states (141 atoms): 11,273 s on 16 vCPUs (Intel Xeon).", "r²SCAN+rVV10 force constants by finite differences in our DFT code, 17 runs (21 to 141 atoms): 180 to 6,854 s each on 16 vCPUs (AMD EPYC, Intel Xeon).", "r²SCAN+rVV10 force constants by finite differences in our DFT code (11 atoms): 255 s on 8 vCPUs (AMD EPYC)."]}